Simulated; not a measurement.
{"formula": "Ba2InSbO", "space_group": "P2_1/m", "property": "phonon spectrum", "method": {"name": "harmonic phonons by finite displacements in r²SCAN+rVV10", "program": "The DFT code for the forces and phonopy 4.13 for the interpolation, with our own scripts for the force constants and sums", "known_error": "In our tests of r²SCAN on insulators without moments, the highest optical frequency at Γ, without any longitudinal shift, was typically 1.3% from the measured one (91 crystals) and the entropy at 298 K 1.2% (62), with nine in ten within about 6 and 4%, but one soft polar mode was 30% too low."}, "notes": ["The force constants are from frozen waves at 8 distinct wavevectors, on a superlattice that is at least 9 Å across.", "The LO–TO splitting is from Born charges and ε∞ found by perturbation theory with r²SCAN.", "The optical frequencies at Γ are without the shift of the longitudinal modes.", "On a superlattice under 10 Å across the displacements may be off by 5% or more, since it has few of the long waves on which they rest.", "The sums over the modes are given whether or not the crystal survives to each temperature, and leave out anharmonicity and thermal expansion.", "An instability between the calculated wavevectors could be missed, as could a weak one to a uniform strain.", "The Debye temperature is that of a Debye spectrum with the same mean frequency, and can lie far from the usual one, which rests on the sound waves.", "The dispersion's lines are in the reciprocal axes of the conventional cell, and run from Γ up to the wave that doubles the primitive cell. A point with * is interpolated, which is least sure for the lowest branches, and can make a real mode imaginary. At ζ = 0 the longitudinal modes have their shift for that direction. On a superlattice under 10 Å across, a low mode with * can be off by half or more, as one was in our test of HfVGe.", "Wavevectors q are in the reciprocal axes of the conventional cell.", "The values leave out spin–orbit coupling.", "The remaining notes are on the crystal's structure and ground state.", "The gap of an oxide of Zn, Cd, In or tetravalent Sn in r²SCAN+rVV10 is often half the real one."], "values": {"has_imaginary_modes": false, "highest_frequency_cm-1": 432, "optical_frequencies_at_gamma_cm-1": [36, 55, 62, 62, 67, 68, 75, 77, 78, 79, 89, 97, 101, 102, 109, 124, 124, 127, 129, 138, 142, 230, 231, 316, 320, 387, 393], "highest_longitudinal_frequency_at_gamma_cm-1": 432, "frequencies_at_zone_boundary_cm-1": {"q = (0, 0, 1/2)": [19, 25, 36, 42, 49, 52, 59, 60, 68, 73, 80, 84, 85, 89, 91, 101, 102, 113, 122, 124, 127, 134, 141, 148, 230, 230, 326, 329, 389, 405], "q = (1/2, 0, 1/2)": [33, 39, 43, 49, 55, 55, 63, 66, 70, 77, 79, 82, 89, 95, 98, 100, 104, 111, 120, 122, 126, 130, 139, 142, 232, 232, 323, 337, 410, 411], "q = (1/2, 0, 0)": [34, 43, 45, 46, 58, 59, 64, 64, 69, 73, 80, 82, 86, 92, 98, 100, 108, 109, 123, 126, 128, 129, 139, 140, 232, 233, 321, 328, 396, 429], "q = (0, 1/2, 0)": [44, 44, 58, 58, 63, 63, 73, 73, 78, 78, 87, 87, 90, 90, 97, 97, 106, 106, 122, 122, 128, 128, 143, 143, 292, 292, 306, 306, 383, 383], "q = (1/2, 1/2, 0)": [51, 51, 55, 55, 63, 63, 74, 74, 82, 82, 87, 87, 90, 90, 98, 98, 114, 114, 126, 126, 128, 128, 138, 138, 284, 284, 300, 300, 380, 380], "q = (0, 1/2, 1/2)": [52, 52, 58, 58, 62, 62, 70, 70, 75, 75, 86, 86, 92, 92, 97, 97, 109, 109, 121, 121, 128, 128, 142, 142, 292, 292, 308, 308, 383, 383], "q = (1/2, 1/2, 1/2)": [52, 52, 56, 56, 61, 61, 74, 74, 80, 80, 87, 87, 91, 91, 97, 97, 116, 116, 124, 124, 127, 127, 140, 140, 285, 285, 302, 302, 380, 380]}, "dispersion_cm-1": {"(ζ, 0, 0)": {"ζ = 0": [0, 0, 0, 36, 55, 62, 63, 67, 68, 75, 77, 78, 81, 89, 97, 102, 107, 114, 124, 127, 129, 135, 141, 142, 230, 231, 320, 322, 387, 428], "ζ = 1/4*": [21, 25, 39, 48, 51, 59, 62, 64, 68, 75, 79, 80, 87, 91, 98, 100, 107, 112, 123, 127, 128, 134, 138, 141, 231, 232, 320, 326, 391, 428], "ζ = 1/2": [34, 43, 45, 46, 58, 59, 64, 64, 69, 73, 80, 82, 86, 92, 98, 100, 108, 109, 123, 126, 128, 129, 139, 140, 232, 233, 321, 328, 396, 429]}, "(0, ζ, 0)": {"ζ = 0": [0, 0, 0, 36, 55, 62, 62, 67, 68, 76, 77, 78, 79, 93, 97, 101, 102, 109, 124, 127, 129, 134, 138, 142, 230, 257, 316, 320, 387, 393], "ζ = 1/4*": [36, 41, 42, 55, 56, 61, 63, 69, 70, 76, 80, 85, 93, 95, 99, 101, 105, 107, 122, 122, 129, 129, 138, 144, 263, 276, 312, 312, 382, 389], "ζ = 1/2": [44, 44, 58, 58, 63, 63, 73, 73, 78, 78, 87, 87, 90, 90, 97, 97, 106, 106, 122, 122, 128, 128, 143, 143, 292, 292, 306, 306, 383, 383]}, "(0, 0, ζ)": {"ζ = 0": [0, 0, 0, 36, 55, 62, 62, 67, 68, 75, 77, 78, 87, 89, 97, 102, 104, 109, 124, 126, 127, 129, 142, 146, 230, 231, 320, 334, 387, 407], "ζ = 1/4*": [11, 20, 24, 34, 55, 56, 60, 67, 70, 73, 74, 82, 88, 89, 93, 100, 104, 112, 124, 124, 127, 132, 141, 147, 230, 231, 322, 332, 388, 406], "ζ = 1/2": [19, 25, 36, 42, 49, 52, 59, 60, 68, 73, 80, 84, 85, 89, 91, 101, 102, 113, 122, 124, 127, 134, 141, 148, 230, 230, 326, 329, 389, 405]}}, "density_of_states": {"bin_width_cm-1": 25, "percent_of_modes": [1, 8, 20, 21, 15, 14, 0, 0, 0, 2, 2, 2, 6, 1, 0, 5, 1, 0]}, "mean_frequency_cm-1": 136, "mean_frequency_by_element_cm-1": {"Ba": 85, "In": 107, "Sb": 93, "O": 306}, "debye_temperature_of_the_mean_frequency_K": 260, "widest_gap_cm-1": 81, "branch_groups": [{"branches": 24, "range_cm-1": [0, 149], "kinetic_energy_percent": {"Ba": 49, "Sb": 25, "In": 24}}, {"branches": 2, "range_cm-1": [230, 292], "kinetic_energy_percent": {"O": 96}}, {"branches": 2, "range_cm-1": [300, 346], "kinetic_energy_percent": {"O": 93}}, {"branches": 2, "range_cm-1": [379, 432], "kinetic_energy_percent": {"O": 91}}], "zero_point_energy_meV_per_atom": 25.2, "vibrational_free_energy_meV_per_atom": {"50 K": 24, "100 K": 17, "200 K": -10, "298 K": -48, "600 K": -208, "1000 K": -480}, "vibrational_entropy_J_per_K_mol_atoms": {"50 K": 7.6, "100 K": 18.3, "200 K": 32.6, "298 K": 41.8, "600 K": 58.8, "1000 K": 71.4}, "isochoric_heat_capacity_J_per_K_mol_atoms": {"50 K": 12.0, "100 K": 18.4, "200 K": 22.5, "298 K": 23.7, "600 K": 24.6, "1000 K": 24.8}, "isochoric_specific_heat_at_298_K_J_per_g_K": 0.225, "mean_on_site_force_constant_N_per_m": {"Ba": 70, "In": 104, "Sb": 70, "O": 94}, "rms_displacement_along_one_axis_at_298_K_Å": {"Ba": 0.113, "In": 0.112, "Sb": 0.111, "O": 0.116}, "rms_displacement_along_one_axis_at_0_K_Å": {"Ba": 0.041, "In": 0.042, "Sb": 0.042, "O": 0.064}, "rms_displacement_by_axis_at_298_K_Å": {"Ba": {"a": 0.12, "b": 0.104, "c": 0.116}, "In": {"a": 0.113, "b": 0.113, "c": 0.116}, "Sb": {"a": 0.111, "b": 0.099, "c": 0.124}, "O": {"a": 0.113, "b": 0.112, "c": 0.124}}}, "structure": {"cell": {"a": 7.034, "b": 4.582, "c": 10.242, "beta": 104.78}, "sites": [["Ba", "2e", 0.1768, 0.25, 0.395], ["Ba", "2e", 0.7092, 0.25, 0.9151], ["In", "2e", 0.6479, 0.25, 0.3285], ["Sb", "2e", 0.1793, 0.25, 0.7939], ["O", "2e", 0.3454, 0.25, 0.212]], "relaxed_in": "r²SCAN+rVV10", "starting_structure": "a calculated one from the Alexandria database"}, "ground_state": {"method": "r²SCAN+rVV10", "program": "dft", "energy_above_hull_meV_per_atom": 45, "magnetic_order": "none"}, "notes_on_the_results": {"notes": ["The zone's boundary is listed only where a wave doubles the cell. The softest mode there has 43% of its kinetic energy on Ba, 28% on In and 25% on Sb, and moves the atoms mostly along a."]}, "run_times": {"this_property": ["r²SCAN+rVV10 single point, 83 runs: from 15 s (10 atoms, 192 k-points) to 2.5 min (20 atoms, 96 k-points) on 16 vCPUs, summing to 76 min.", "r²SCAN DFPT permittivity and Born charges with their ground state (10 atoms, 120 k-points, further k-points of its own for the field's response): 2.3 min on 16 vCPUs (Intel Xeon).", "phonopy, phonon spectrum and thermal properties from given force constants (10 atoms): 2 s on 4 vCPUs (AMD EPYC).", "phonopy, phonon density of states from given force constants (10 atoms): 1 s on 4 vCPUs (AMD EPYC).", "phonopy, phonon dispersion from given force constants (10 atoms): 1 s on 4 vCPUs (AMD EPYC).", "Together these used 21 vCPU-hours."]}}